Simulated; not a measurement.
{"formula": "SnSbSe3", "space_group": "P2_1/m", "property": "surface energy and work function", "of": {"face": "(1 0 1)", "termination": "SnSe, with Se at 0.11 Å beneath it as cut"}, "method": {"name": "r²SCAN+rVV10 on a slab", "program": "dft", "known_error": "In our r²SCAN tests, work functions were 0.2 eV too low on average and up to 0.7 (37 faces of 16 crystals), and five elements' mean surface energies within 21% of measurement; compounds' are untested."}, "notes": ["The surface stress is rough: in our test on one face of a metal, it went from 0.8 to 1.9 N/m with the mesh and the thickness.", "Layers, chains or molecules can stay where the learned potential left them, with forces under the limit, so the outer atoms' moves are unsure.", "The cut breaks 4.2 Sb–Se (2.99 Å) and 4.2 Sn–Se (2.80 Å) bonds per nm², for the two new faces together.", "The slab is bare and stoichiometric. A learned potential (PET-OMat) chose its cut and starting positions, from which r²SCAN+rVV10 relaxed it, with its middle held. A reconstruction may have been missed, and no other thickness was tried.", "The values leave out spin–orbit coupling."], "caution": "The crystal's structure or ground state is in some doubt; see the notes after the results.", "structure": {"cell": {"a": 6.93, "b": 3.993, "c": 9.661, "beta": 90.39}, "sites": [["Sn", "2e", 0.0813, 0.25, 0.1878], ["Sb", "2e", 0.4135, 0.25, 0.8027], ["Se", "2e", 0.0792, 0.25, 0.6496], ["Se", "2e", 0.4161, 0.25, 0.3517], ["Se", "2e", 0.7504, 0.25, 0.9983]], "relaxed_in": "r²SCAN+rVV10", "starting_structure": "a calculated one from the Alexandria database", "slab": {"atoms": 30, "thickness_A": 16.8, "surface_cell": {"a": 3.99, "b": 11.93, "gamma": 90.0}}}, "values": {"surface_energy_J_per_m2": 0.36, "work_function_eV": 4.78, "tensile_surface_stress_averaged_over_directions_N_per_m": -0.4, "outer_atoms_move_out_from_slab_middle_A": {"Se": -0.11, "Sn": 0.13}}, "ground_state": {"method": "r²SCAN+rVV10", "program": "dft", "energy_above_hull_meV_per_atom": 45, "magnetic_order": "none"}, "notes_on_the_results": {"notes": ["Another cut of this face gives 0.34 J/m².", "The remaining notes are on the crystal's structure and ground state.", "Learned potentials relaxed some other structures of this formula and put them higher, and DFT didn't calculate them, so one may still be lower."]}, "run_times": {"this_property": ["The learned potential PET-OMat, first guess at the structure, which DFT may not use (10 atoms): 9 s on 4 vCPUs (AMD EPYC).", "The learned potential PET-OMat, screening and relaxations of candidate slabs, 3 runs (at most 112 atoms): from 41 s (1 face) to 2.5 min (14 faces) on 16 vCPUs (AMD EPYC), summing to 4.3 min.", "r²SCAN+rVV10 relaxation in a fixed cell, 5 runs (cell with vacuum): from 29 s (20 atoms, 60 k-points, 4 steps) to 4.1 min (30 atoms, 40 k-points, 10 steps) on 16 vCPUs, summing to 12 min.", "r²SCAN+rVV10 single point, 8 runs: from 33 s (10 atoms, 840 k-points) to 2.2 min (30 atoms, 70 k-points, cell with vacuum) on 16 vCPUs (Intel Xeon), summing to 11 min.", "Together these used 7.3 vCPU-hours.", "These runs were for 5 cuts of its faces together."]}}